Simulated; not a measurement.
{"subject": "Diffusion of one Mo adatom on Ta(110) with Cu in a quarter of its top layer", "series": ["Adatoms on Ta(110) with Cu in a quarter of its top layer, in which the adatom changes", "Mo adatoms on Ta(110), with a solute in a quarter of its top layer, in which the solute changes"], "substrate": "The cell has Cu₄Ta₆₀ and one adatom, in 11.41 × 11.41 Å at 109°, and is 22.5 Å high. It was cut from the bcc crystal (a = 3.294 Å in r²SCAN+rVV10), with close-packed rows along x, and its lowest 32 atoms are held. The added element's arrangement is a chosen model, p(2×2), and wasn't compared with others, such as mixed, clustered or misfitted ones. The clean slab was relaxed in each semilocal method, also from one random shake, which found nothing lower by over 0.02 eV. No other reconstruction was tried, whatever the real face does.", "method": {"r²SCAN+rVV10": "Plane-wave PAW in the DFT code, with a cutoff of 450 eV (the middle of a smooth one), 3 × 3 k-points centred on Γ, Gaussian smearing of 0.15 eV extrapolated to zero, and a dipole correction. Spin is collinear, with a free moment. Each site and saddle is converged to 0.03 eV/Å on DFT's own forces, and each saddle's DFT curvature along its path is negative or nearly zero, unless a doubt says otherwise. Forces had an SCF tolerance of 1e-6 eV an atom, which is looser than the default. Each energy had the default, and the program's search for lower electronic states.", "PBEsol": "Converged in the same way at its own lattice constant (-0.4%), with a cutoff of 420 eV. Its points began at r²SCAN+rVV10's, and it had no search of its own for other sites or paths.", "RPBE": "Converged in the same way at its own lattice constant (+1.4%), with a cutoff of 420 eV. Its points began at r²SCAN+rVV10's, and it had no search of its own for other sites or paths.", "search": "The learned potential PET-MAD-S v1.6.0 and then PET-OMAD-S v1.0.0, corrected to this case's 29 r²SCAN+rVV10 points, proposed the structures. From 13 unlike places it found 2 sites and traced 5 paths between sites, and 2 exchanges with one surface atom, of which DFT followed the lowest if it came within about 0.6 eV of the hops. Every energy here is DFT's, but which sites a saddle joins, and the stability of each point in other directions, rest on that corrected potential.", "left_out": "The energies have no zero-point or thermal part, and no spin–orbit coupling. The cell is neutral, and the surface has no defects but those named."}, "known_errors": ["No measurement on a strained, capped, alloyed or partly covered metal was compared. Against 87 measured barriers on flat faces, mostly of metals, r²SCAN+rVV10's median error is 26% (0.08 eV), more often too high than too low, which misses our mark of 20%. Between cases that share an adatom or a substrate and differ by over 0.1 eV, it has the right order in 169 of 186 pairs, with a mean error of 47% of the mean difference. The measurements have errors too, and those of different laboratories sometimes differ severalfold. On the 67 that all three have, the median errors are 25% in r²SCAN+rVV10, 26% in PBEsol and 19% in RPBE.", "Against 26 measured adsorption energies of metal atoms, nearly all on metals, r²SCAN+rVV10's median error is 26% (0.53 eV; always guessing the measured median gives 15%), and it binds too strongly in 21. That misses our mark of 10%.", "A harder search from other starts, begun on another potential, was made for 24 random cases of this sort. It changed none of 31 barriers by over 0.03 eV, and 2 more had a value in only one of the searches. Rearranged structures are only met by chance, and it met one over 0.1 eV below the usual search's lowest in 1 of those cases. In one its lowest site was 1.6 eV (20%) higher.", "In 15 random cases on flat metals, two more layers with a finer k-mesh and more vacuum changed barriers by a mean of 0.01 eV (2% of their mean size) and at most 0.03 eV, and adsorption energies by a mean of 0.04 eV (1% or less of their mean size) and at most 0.14 eV. In 1 case the larger cell gave no barrier. In one more the two cells' lowest sites were unlike structures, 2.8 eV apart.", "In 11 random cases on flat metals, a wider cell changed barriers by a mean of 0.01 eV (3% of their mean size) and at most 0.07 eV, and adsorption energies by a mean of 0.04 eV (1% of their mean size) and at most 0.11 eV. In one more the two cells' lowest sites were unlike structures, 1.1 eV apart."], "meanings": "An adsorption energy is from the clean slab and the free atom, and is negative where the atom binds. A barrier for hopping is the highest saddle on the lowest route that was found from the adatom's lowest site to a copy of it, less that site's energy. A structure counts as rearranged, and not as a site, if an atom of the slab has left its place, or if the adatom lies over 2 Å below where it would touch the slab from above (by covalent radii). In an exchange the adatom takes a surface atom's place, and that atom becomes the adatom. Its barrier also counts from the lowest site.", "energies_eV": {"barrier for hopping, in the easiest direction": {"r²SCAN+rVV10": 1.323, "PBEsol": 1.313, "RPBE": 1.164}, "barrier for exchange with a surface atom": {"r²SCAN+rVV10": 0.584, "PBEsol": 0.575, "RPBE": 0.631}, "adsorption energy": {"r²SCAN+rVV10": -4.715, "PBEsol": -5.712, "RPBE": -4.465}, "energy after an exchange, from the adatom's lowest site": {"r²SCAN+rVV10": -1.477}}, "agreement_between_methods": ["The barrier for hopping spans 0.159 eV among these 3 methods, or 13% of their mean size.", "The adsorption energy spans 1.247 eV among these 3 methods, or 25% of their mean size.", "Of the easiest hop and exchange, exchange is lower in r²SCAN+rVV10, PBEsol and RPBE.", "They agree on the sign of each energy that more than one of them gives."], "rates_per_second": {"about": "At 25, 100, 250 and 400 °C, for crossing one copy of that saddle from the site that its barrier counts from, by transition-state theory with no tunnelling or recrossing. Every method takes r²SCAN+rVV10's prefactors, which treat the adatom alone, on a held slab, as a quantum harmonic oscillator. The prefactors haven't been checked against measurements, and an error of 0.1 eV in a barrier changes a rate 49-fold at 25 °C and 5.6-fold at 400 °C.", "hopping, in the easiest direction": {"prefactor": "5.5e12, 5.4e12, 5.4e12, 5.4e12 (from vibrations of 3.9, 4.3 and 5.8 THz at the site, and 3.4 and 5.4 THz across the saddle)", "r²SCAN+rVV10": "2.4e-10, 7.4e-6, 9.7e-1, 6.7e2", "PBEsol": "3.5e-10, 1.0e-5, 1.2e0, 7.9e2", "RPBE": "1.2e-7, 1.0e-3, 3.3e1, 1.0e4", "fastest_over_slowest": "4.9e2, 1.4e2, 34, 16"}, "exchange with a surface atom": {"prefactor": "5.5e12, 5.4e12, 5.4e12, 5.4e12 (assumed to be that for hopping in the easiest direction, so these rates may be tenfold off or more)", "r²SCAN+rVV10": "7.4e2, 7.0e4, 1.3e7, 2.3e8", "PBEsol": "1.0e3, 9.3e4, 1.6e7, 2.7e8", "RPBE": "1.2e2, 1.6e4, 4.5e6, 1.0e8", "fastest_over_slowest": "8.8, 5.7, 3.5, 2.6"}}, "routes_in_r²SCAN+rVV10": {"barrier for hopping, in the easiest direction": "Routes of this height span the whole plane. On the corrected potential one of them has 2 moves, of 2.9 and 2.8 Å, and advances by (-1.9, 5.4) Å.", "barrier for exchange with a surface atom": "On the corrected potential the Cu atom that is pushed out ends 3.3 Å from where the adatom was."}, "sites_and_saddles_in_r²SCAN+rVV10": {"lowest site": {"place": "a long bridge (the lattice's own site)", "nearest_neighbours_A": "1 Ta at 2.41, 1 Cu at 2.48, 2 Ta at 2.57", "height_over_the_clean_slab's_outermost_atom_A": 1.31, "most_displaced_atom_of_the_slab": "Ta, by 0.38 Å", "adatom's_Bader_charge_e": -0.41, "adatom's_Hirshfeld_moment_muB": 0.0, "change_in_the_work_function_eV": -0.21, "atoms_around_the_adatom_A": "Mo 0.00 0.00 0.00; Ta -1.15 -1.62 -1.38; Cu 1.14 1.62 -1.50; Ta -1.77 1.30 -1.32; Ta 1.82 -1.24 -1.32; Ta 0.01 0.02 -3.42"}, "saddle of the hop": {"energy_over_the_lowest_site_eV": 1.323, "place": "a short bridge", "nearest_neighbours_A": "2 Ta at 2.40", "height_over_the_clean_slab's_outermost_atom_A": 1.79, "most_displaced_atom_of_the_slab": "Ta, by 0.17 Å", "adatom's_Bader_charge_e": -0.34, "adatom's_Hirshfeld_moment_muB": 1.25, "cell's_moment_muB": 1.16, "change_in_the_work_function_eV": -0.26, "adatom's_rough_share_of_the_motion_along_the_path": 0.87, "atoms_around_the_adatom_A": "Mo 0.00 0.00 0.00; Ta -0.58 1.36 -1.88; Ta 0.52 -1.46 -1.83; Ta -2.29 -1.30 -1.75; Cu 2.25 1.23 -1.92; Ta 3.36 -1.39 -1.84; Cu -3.40 1.30 -1.98"}, "saddle of the exchange": {"energy_over_the_lowest_site_eV": 0.584, "nearest_neighbours_A": "1 Cu at 2.37, 1 Ta at 2.46, 1 Ta at 2.55, 1 Ta at 2.56, 1 Ta at 2.65", "height_over_the_clean_slab's_outermost_atom_A": 0.47, "most_displaced_atom_of_the_slab": "Cu, by 1.20 Å, with its neighbours 1 Mo at 2.37, 1 Ta at 2.53, 1 Ta at 2.55, 1 Ta at 2.56, 1 Ta at 2.57 Å", "adatom's_Bader_charge_e": -0.55, "adatom's_Hirshfeld_moment_muB": 0.0, "change_in_the_work_function_eV": 0.13, "adatom's_rough_share_of_the_motion_along_the_path": 0.19, "atoms_around_the_adatom_A": "Mo 0.00 0.00 0.00; Cu 1.33 1.95 -0.18; Ta -1.42 -1.99 -0.33; Ta 1.57 -1.96 -0.47; Ta -2.38 0.84 -0.46; Ta -0.30 -0.41 -2.60; Ta 2.57 -0.28 -2.59; Ta -1.14 2.34 -2.59; Ta 3.75 1.21 -0.49; Ta 1.72 2.46 -2.66; Ta -0.14 3.99 -0.49; Ta 0.67 -3.05 -2.73; Ta -3.12 -0.37 -2.73"}, "end of the exchange": {"energy_over_the_lowest_site_eV": -1.477, "nearest_neighbours_A": "1 Cu at 2.54, 1 Ta at 2.71, 2 Ta at 2.74, 2 Ta at 2.75, 1 Ta at 2.76, 2 Ta at 3.21, 1 Ta at 3.24", "height_over_the_clean_slab's_outermost_atom_A": -0.04, "most_displaced_atom_of_the_slab": "Cu, by 2.61 Å, with its neighbours 1 Mo at 2.54, 1 Ta at 2.56, 2 Ta at 2.84 Å", "place": "in the place of the atom that it pushed out", "adatom's_Bader_charge_e": -0.58, "adatom's_Hirshfeld_moment_muB": 0.0, "change_in_the_work_function_eV": -0.03, "atoms_around_the_adatom_A": "Mo 0.00 0.00 0.00; Cu 0.98 1.39 1.88; Ta -0.91 -1.29 -2.20; Ta -2.74 0.03 0.01; Ta 0.94 -2.57 0.01; Ta 2.75 0.12 0.06; Ta -0.81 2.63 0.06; Ta 0.98 1.39 -2.17; Ta 1.95 -1.29 -2.20; Ta -1.87 1.41 -2.20; Ta -1.87 -2.65 0.04; Ta 2.01 2.84 0.05"}, "other site 1": {"energy_over_the_lowest_site_eV": 0.664, "place": "a long bridge (the lattice's own site)", "nearest_neighbours_A": "2 Ta at 2.42, 1 Ta at 2.76", "height_over_the_clean_slab's_outermost_atom_A": 1.63, "most_displaced_atom_of_the_slab": "Cu, by 0.16 Å", "adatom's_Bader_charge_e": -0.41, "adatom's_Hirshfeld_moment_muB": 0.06, "cell's_moment_muB": 0.08, "change_in_the_work_function_eV": -0.24, "atoms_around_the_adatom_A": "Mo 0.00 0.00 0.00; Ta -0.91 -1.41 -1.74; Ta 1.03 1.32 -1.74; Ta -1.86 1.31 -1.55; Cu 1.87 -1.33 -1.72; Ta 0.05 -0.04 -3.99"}}, "clean_surface": {"work_function_eV": {"r²SCAN+rVV10": 4.48, "PBEsol": 4.44, "RPBE": 4.19}, "top_layer's_d_band_centre_from_the_Fermi_level_eV": {"r²SCAN+rVV10": {"Cu": -2.94, "Ta": 1.08}}}, "free_atom": {"moment_muB": {"r²SCAN+rVV10": 6.0, "PBEsol": 6.0, "RPBE": 6.0}}, "run_times": ["r²SCAN+rVV10 relaxation of a bulk metal in the DFT code (1 atoms): 12 s on 8 vCPUs (AMD EPYC).", "r²SCAN+rVV10 relaxation of a clean slab (64 atoms): 868 s on 16 vCPUs (AMD EPYC).", "search for sites and paths on the learned potential PET-MAD-S v1.6.0 (65 atoms): 424 s on 8 vCPUs (AMD EPYC).", "r²SCAN+rVV10 single points that steer the search in the DFT code, 7 runs (65 atoms): 419 to 2,463 s each on 16 vCPUs (AMD EPYC, Intel Xeon).", "search for sites and paths on the learned potential PET-OMAD-S v1.0.0, corrected to the DFT points so far, 3 runs (65 atoms): 150 to 331 s each on 8 vCPUs (AMD EPYC, Intel Xeon).", "r²SCAN+rVV10 points that settle a minimum, and its search for lower states, in the DFT code, 3 runs (65 atoms): 1,518 to 2,627 s each on 16 vCPUs (AMD EPYC, Intel Xeon).", "r²SCAN+rVV10 points that settle a saddle, and its search for lower states, in the DFT code, 2 runs (65 atoms): 1,944 to 2,769 s each on 16 vCPUs (AMD EPYC, Intel Xeon 6975P-C).", "r²SCAN+rVV10 single point of a clean slab, with the search for lower states, in the DFT code (64 atoms): 2,420 s on 16 vCPUs (Intel Xeon).", "r²SCAN+rVV10 states of a free atom in the DFT code (1 atoms): 25 s on 8 vCPUs (AMD EPYC).", "r²SCAN+rVV10 single points for the adatom's vibrations in the DFT code, 2 runs (65 atoms): 360 to 1,369 s each on 16 vCPUs (AMD EPYC).", "PBEsol relaxation of a bulk metal in the DFT code (1 atoms): 8 s on 8 vCPUs (AMD EPYC).", "PBEsol relaxation of a clean slab, 2 runs (64 atoms): 83 to 957 s each on 16 vCPUs (Intel Xeon).", "PBEsol single point of a clean slab, with the search for lower states, in the DFT code (64 atoms): 557 s on 16 vCPUs (Intel Xeon).", "PBEsol states of a free atom in the DFT code (1 atoms): 10 s on 8 vCPUs (AMD EPYC).", "PBEsol points that settle a minimum, and its search for lower states, in the DFT code (65 atoms): 614 s on 16 vCPUs (AMD EPYC).", "PBEsol points that settle a saddle, and its search for lower states, in the DFT code, 2 runs (65 atoms): 2,647 to 5,034 s each on 16 vCPUs (Intel Xeon).", "RPBE relaxation of a bulk metal in the DFT code (1 atoms): 9 s on 8 vCPUs (AMD EPYC).", "RPBE relaxation of a clean slab, 2 runs (64 atoms): 43 to 898 s each on 16 vCPUs (AMD EPYC, Intel Xeon 6975P-C).", "RPBE single point of a clean slab, with the search for lower states, in the DFT code (64 atoms): 1,324 s on 16 vCPUs (AMD EPYC 9755).", "RPBE states of a free atom in the DFT code (1 atoms): 9 s on 8 vCPUs (AMD EPYC).", "RPBE points that settle a minimum, and its search for lower states, in the DFT code (65 atoms): 590 s on 16 vCPUs (AMD EPYC).", "RPBE points that settle a saddle, and its search for lower states, in the DFT code, 2 runs (65 atoms): 1,886 to 1,901 s each on 16 vCPUs (AMD EPYC, Intel Xeon)."]}